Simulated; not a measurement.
{"formula": "V2NiRh5", "space_group": "I4/mmm", "property": "optical response and colour of a metal", "method": {"name": "r²SCAN", "program": "dft", "known_error": "In our tests on 21 metals, its reflectance near 633 nm missed the measured one by 4 percentage points in the median, but by 19 to 28 in copper, TiN and AuAl₂, and in an earlier test by 38 in VN."}, "notes": ["The spectrum is that of independent particles, without local fields or spin–orbit coupling. The free electrons' damping isn't calculated, but taken as 0.1 eV. The transitions between bands are smeared by 0.1 eV, and their lifetimes, which would smooth peaks and dips, are left out.", "A reflectance is a flat surface's at normal incidence, and the colour is that of its mirror reflection in daylight. They and ε are means over polarisations. The film is free-standing and has that mean ε, and the sunlight is AM1.5G. The sphere is far smaller than the wavelength, and a value for a range is a mean over photon energy.", "These are the figures of the magnetic order that is given, and can change much with that order. The plasma energy and colour can be far off if the moments are false.", "The lowest plasmon is taken as the first energy at which ε₁ rises through zero with an ε₂ under 2, or under 5 if that zero is sharp. The strongest peak of energy loss can lie far higher. Over 8 eV ε₁ often grazes zero, so the plasmon can be many eV wide, and another zero could have counted. Its energy hasn't been tested against measurement.", "The remaining notes are on the crystal's structure and ground state.", "r²SCAN can give a metal moments that are too large, or that the real one lacks, and can choose the wrong order."], "values": {"unscreened_plasma_energy_of_free_electrons_eV": 4.82, "least_unscreened_plasma_energy_over_polarisations_eV": 4.59, "polarisation_of_plasmon_and_onset": "none, as they are those of the mean ε", "lowest_plasmon_eV": 9.53, "interband_onset_eV": null, "reflectance_percent": {"450 nm": 74, "550 nm": 75, "633 nm": 74, "650 nm": 73}, "permittivity_at_633_nm": {"ε1": -16, "ε2": 62}, "interband_ε2": {"0.5 eV": 66, "0.75 eV": 69, "1 eV": 84, "1.25 eV": 78, "1.5 eV": 69, "2 eV": 60, "3 eV": 23, "5 eV": 6.0}, "plasmonic_quality_−ε1/ε2_at_633_nm": 0.26, "colour_CIELAB": {"L*": 89, "a*": -1, "b*": 1, "C*": 1}, "sunlight_absorbed_by_an_opaque_piece_percent": 27, "daylight_through_a_10_nm_film_percent": 6, "width_of_hyperbolic_range_eV": 0.0, "absorption_of_a_small_sphere_in_water_um2_per_um3": {"400 to 700 nm": 6.1, "700 to 1350 nm": 1.9}, "mean_interband_ε2_from_800_to_2500_nm": 74}, "structure": {"cell": {"a": 5.338, "c": 7.356}, "sites": [["V", "4c", 0, 0.5, 0], ["Ni", "2a", 0, 0, 0], ["Rh", "2b", 0, 0, 0.5], ["Rh", "8f", 0.25, 0.25, 0.25]], "relaxed_in": "r²SCAN", "starting_structure": "a calculated one from the Alexandria database"}, "ground_state": {"method": "r²SCAN", "program": "dft", "energy_above_hull_meV_per_atom": 26, "magnetic_order": "ferromagnetic"}, "notes_on_the_results": {"notes": ["The free electrons' plasma energy is 4.82 eV (4.9 across c and 4.6 along c). The mean ε₁ first rises through zero at 0.53 eV, but with an ε₂ of 82 that is too damped to count as a plasmon. The lowest zero that is sharp, or has little loss, is the plasmon at 9.53 eV.", "Up to 8 eV, the mean ε₂ of the transitions between bands has a local peak of 87 at 1.1 eV. It is already over 1 at 0.3 eV, the lowest energy that is looked at, so no onset is given. A clear window, in which it stays under 1 just above the plasmon, is looked for only where the plasmon lies under 5 eV.", "The absorption of a small sphere of it in water has no strong, clear peak between 0.5 and 5 eV, but rises to 63 μm² per μm³ by 5 eV. The sphere's plasmon needs ε₁ near −3.5 and a small ε₂.", "From 1.57 eV to 1.70 eV, ε₁ is negative for one polarisation and positive for another, and that is the widest of several such stretches. But to count as hyperbolic it has to be larger in size than ε₂ in both, and no such range is 0.05 eV wide. Within that stretch it comes nearest at 1.63 eV, where ε is 1.7 + 65i across c and −1.8 + 72i along c."]}, "run_times": {"this_property": ["r²SCAN single point with independent-particle optics (8 atoms, 10×10×10 k-mesh, 141 bands, k·p interpolation between the k-points, spin-polarised): 4.7 min on 4 vCPUs (AMD EPYC)."]}}